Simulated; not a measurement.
{"formula": "ZnCr2Se2S2", "space_group": "F-43m", "property": "lattice thermal conductivity", "of": {"temperature_K": 600}, "method": {"name": "the phonons' Boltzmann equation with three-phonon, four-phonon and isotope scattering but none by spins, and wave-like tunnelling between branches, on forces from r²SCAN", "program": "The DFT code, phono3py 4.13 and FourPhonon 1.3, with our own scripts for the force constants", "known_error": "In our test of r²SCAN near 300 K on 44 crystals that are bonded in three dimensions, it lay typically 13% above single crystals' measured values and 50% above polycrystals', and one in ten was off by a factor of 2. None of those was a metal or a magnet, or held hydrogen."}, "notes": ["Se and S are ordered here on sites with like surroundings, over which a real sample may mix them at random. The conductivity is the ordered model's. Scattering by disorder is left out, so the disordered alloy's may be several times lower, above all where it mixes unlike masses.", "The conductivity is a mean over directions, for the perfect lattice as it is at 0 K, whether or not that survives to this temperature.", "The force constants were fitted to the forces in 28 randomly displaced supercells, with Born charges found by perturbation theory with PBEsol+U, on the crystal as relaxed in that, with a U of 2.8 eV on Cr.", "The strongest bonds set the cubic forces' share, which says little of a loosely held atom.", "The carriers' medians are weighted by the heat that each mode carries, and that of the free path needn't be the product of the other two. These medians follow whichever modes still carry the heat, so more scattering can raise them.", "Branches are counted from the lowest at each wavevector.", "The phonons' mesh has 729 wavevectors, and a listed mode's share of the heat is that of all its equivalent wavevectors together. The modes nearest Γ also stand for the longer waves that the mesh misses, so their shares, and those of the lowest frequencies, depend on the mesh.", "Tunnelling between branches is in the conductivity, and is left out of the shares of the heat and of the medians.", "An element's sites are numbered in the order in which the structure lists them.", "The heat capacity and the diffusivity too are the vibrations' alone.", "Wavevectors q are in the reciprocal axes of the conventional cell.", "The remaining notes are on the crystal's structure and ground state.", "r²SCAN can choose the wrong magnetic order, or give one to a crystal that really has none."], "caution": "The crystal's structure or ground state is in some doubt; see the notes after the results.", "values": {"conductivity_W_per_m_K": 6.3, "isotopically_pure_conductivity_W_per_m_K": 6.4, "conductivity_in_100_nm_grains_W_per_m_K": 3.2, "frequency_below_which_heat_is_carried_in_100_nm_grains_cm-1": {"50%": 62, "90%": 127}, "percent_of_heat_by_the_lowest_three_branches_in_100_nm_grains": 82, "lattice_thermal_diffusivity_mm2_per_s": 3.0, "isochoric_heat_capacity_MJ_per_m3_K": 2.1, "heat_carriers": {"median_free_path_nm": 100, "median_speed_km_per_s": 2.8, "median_lifetime_ps": 27, "percent_of_heat_capacity_that_carries_half_the_heat": 0.46}, "frequency_below_which_heat_is_carried_cm-1": {"50%": 44, "90%": 91}, "percent_of_heat_by_frequency_cm-1": {"0 to 20": 12, "20 to 40": 36, "40 to 60": 18, "60 to 80": 18, "80 to 100": 9, "100 to 120": 2, "120 to 140": 2, "over 140": 4}, "percent_of_heat_by_branch": {"1": 28, "2": 36, "3": 26, "4": 1, "5": 1, "6": 0, "7 to 42": 7}, "modes_that_carry_the_most_heat": [{"branch": 3, "at": "q = (1/9, 1/9, 1/9)", "equivalent_wavevectors": 8, "frequency_cm-1": 35, "speed_km_per_s": 5.5, "lifetime_ps": 51, "percent_of_heat": 7.8}, {"branch": 1, "at": "q = (1/9, 1/9, 1/9)", "equivalent_wavevectors": 8, "frequency_cm-1": 17, "speed_km_per_s": 2.7, "lifetime_ps": 160, "percent_of_heat": 6.1}, {"branch": 2, "at": "q = (1/9, 1/9, 1/9)", "equivalent_wavevectors": 8, "frequency_cm-1": 17, "speed_km_per_s": 2.7, "lifetime_ps": 160, "percent_of_heat": 6.1}, {"branch": 2, "at": "q = (1/3, 1/9, 1/9)", "equivalent_wavevectors": 24, "frequency_cm-1": 35, "speed_km_per_s": 2.8, "lifetime_ps": 57, "percent_of_heat": 4.6}, {"branch": 2, "at": "q = (2/9, 2/9, 0)", "equivalent_wavevectors": 12, "frequency_cm-1": 32, "speed_km_per_s": 3.0, "lifetime_ps": 84, "percent_of_heat": 4.5}, {"branch": 2, "at": "q = (2/9, 0, 0)", "equivalent_wavevectors": 6, "frequency_cm-1": 23, "speed_km_per_s": 3.0, "lifetime_ps": 130, "percent_of_heat": 4.2}, {"branch": 1, "at": "q = (2/9, 0, 0)", "equivalent_wavevectors": 6, "frequency_cm-1": 23, "speed_km_per_s": 3.0, "lifetime_ps": 130, "percent_of_heat": 4.2}, {"branch": 1, "at": "q = (1/3, 1/9, 1/9)", "equivalent_wavevectors": 24, "frequency_cm-1": 35, "speed_km_per_s": 3.0, "lifetime_ps": 42, "percent_of_heat": 3.9}], "heat_capacity_weighted_anharmonic_linewidth_percent_of_frequency": 1.7, "cubic_forces_at_classical_thermal_displacements_percent_of_harmonic": 24, "four_phonon_percent_of_heat_carrying_phonons_scattering": 9, "tunnelling_percent_of_conductivity": 4}, "structure": {"cell": {"a": 10.255}, "sites": [["Zn", "4a", 0, 0, 0], ["Zn", "4c", 0.25, 0.25, 0.25], ["Cr", "16e", 0.6199, 0.6199, 0.6199], ["Se", "16e", 0.8652, 0.8652, 0.8652], ["S", "16e", 0.3839, 0.3839, 0.3839]], "relaxed_in": "r²SCAN", "starting_structure": "a calculated one from the Materials Project"}, "ground_state": {"method": "r²SCAN", "program": "dft", "energy_above_hull_meV_per_atom": 11, "magnetic_order": "antiferromagnetic"}, "notes_on_the_results": {"notes": ["The forces are those of the antiferromagnetic state that was calculated, at 0 K. Its spins then have less symmetry than the crystal, so the fit averages the force constants over their domains, and misses the harmonic forces by 4.3%. Heat that the spins carry is left out, and so is their scattering of phonons. That scattering would lower the lattice's part, above all where the spins are disordered. In our test at 300 K, MnF₂, MnO and MnTe, and NiO and Fe₂O₃ with a U, came out at 0.7 to 1.4 times their measured conductivities, but Cr₂O₃ at 3.4 times.", "The conductivity would be 10% higher without four-phonon scattering, and 1% lower in the relaxation-time approximation.", "Our own correction for the longest sound waves, which phono3py's mesh samples poorly, gives 16% of the conductivity.", "The grains' walls are taken to scatter every phonon. The conductivity in grains includes 0.22 W/(m K) of tunnelling, which was calculated again with the walls' scattering added to the modes' widths.", "Tunnelling isn't calculated again for the mean values without four-phonon scattering and with one isotope of each element, but is held at 0.23 W/(m K).", "By the fitted force constants, the lowest optical mode at Γ is 105 cm⁻¹, with 40% of its kinetic energy on Zn (28% on Zn1 and 12% on Zn2), 34% on Se and 19% on Cr; and the lowest mode of the waves that double the cell, at L, is 63 cm⁻¹, moving the atoms mostly across the wavevector, with 49% of its kinetic energy on Se, 27% on Cr, 13% on S and 12% on Zn. A mode can be low because its atoms are heavy, so these shares needn't show which atom is held most loosely.", "A separate calculation of its harmonic spectrum, by frozen waves, found no imaginary mode at its own wavevectors.", "The remaining notes are on the crystal's structure and ground state.", "In its magnetic order, a distortion strains the crystal by up to 0.3% and shifts atoms by up to 0.01 Å, which is averaged out in the structure that is given.", "Without a U, the gap in r²SCAN of a compound with moments on an open d shell can be several times too narrow."]}, "run_times": {"this_property": ["Drawing of randomly displaced supercells: 1 s on 4 vCPUs (AMD EPYC).", "r²SCAN single point, 32 runs (spin-polarised): from 34 s (84 atoms, 4 k-points) to 4.1 min (140 atoms, 12 k-points) on 16 vCPUs, summing to 48 min.", "PBEsol+U single point, 2 runs (28 atoms, spin-polarised): 34 s (36 k-points) and 50 s (72 k-points) on 4 vCPUs (AMD EPYC).", "PBEsol+U single point (28 atoms, 128 k-points, spin-polarised): 26 s on 16 vCPUs (AMD EPYC).", "PBEsol+U relaxation (28 atoms, 36 k-points, spin-polarised, 5 steps): 25 s on 16 vCPUs (AMD EPYC).", "PBEsol+U single point with band energies, 3 runs (28 atoms, 72 k-points, spin-polarised): from 22 s (bands at 10 k-points) to 47 s (bands at 45 k-points) on 16 vCPUs (AMD EPYC), summing to 99 s.", "PBEsol+U DFPT permittivity and Born charges with their ground state (28 atoms, 75 k-points, further k-points of its own for the field's response, spin-polarised): 66 s on 16 vCPUs (AMD EPYC).", "phono3py and FourPhonon, phonon Boltzmann transport with three-phonon scattering and randomly sampled four-phonon processes, after a fit of force constants to given forces (14 atoms, 729 three-phonon q-points): 1.7 min on 16 vCPUs (AMD EPYC).", "Together these used 14 vCPU-hours."]}}